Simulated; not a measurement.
{"formula": "Mg2Al3B10", "space_group": "P6/mmm", "property": "Bader charges", "method": {"name": "r²SCAN, with Bader's analysis of the density", "program": "our DFT code", "known_error": "In our tests on over 100 crystals, our DFT code's and VASP's mean charges of an element differed by 0.01 e in the median, and by about 0.3 e at most, in perchlorates, where our DFT code's match a calculation with all the electrons."}, "notes": ["Sites are numbered by element in the order of the structure's list, and are given only where an element's atoms differ by 0.05 e or more.", "A Bader charge is not an oxidation state: in a salt it's usually smaller, and in an alloy it also counts how the atoms share the space.", "Our own script averages the atoms' charges, and gives any maximum of the density on a bond between two like atoms of a non-metal or metalloid to those atoms.", "Electrons between the atoms, as in an electride, count as an atom's unless the density has a maximum there."], "structure": {"cell": {"a": 3.022, "c": 16.676}, "sites": [["Mg", "2e", 0, 0, 0.2006], ["Al", "1a", 0, 0, 0], ["Al", "2e", 0, 0, 0.4001], ["B", "2d", "1/3", "2/3", 0.5], ["B", "4h", "1/3", "2/3", 0.0942], ["B", "4h", "1/3", "2/3", 0.3084]], "relaxed_in": "r²SCAN", "starting_structure": "a calculated one, made by putting other elements into a structure from the Materials Project or the Crystallography Open Database and relaxing it with the learned potential PET-OMat"}, "values": {"mean_charges_e": {"Mg": 1.67, "Al": 2.37, "B": -1.04}, "charges_of_unlike_sites_e": {"B1": -1.09, "B2": -1.02, "B3": -1.05}, "mean_basin_volumes_Å3": {"Mg": 4.9, "Al": 4.1, "B": 11.0}}, "ground_state": {"method": "r²SCAN", "program": "our DFT code", "energy_above_hull_meV_per_atom": 0, "magnetic_order": "none"}, "run_times": {"this_property": ["Our DFT code, r²SCAN single point with Bader charges (15 atoms, 768 k-points): 20 s on 4 vCPUs (AMD EPYC)."]}}